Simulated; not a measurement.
{"formula": "Sc3Co2In", "space_group": "P4/mmm", "property": "optical response and colour of a metal", "method": {"name": "r²SCAN", "program": "dft", "known_error": "In our tests on 21 metals, its reflectance near 633 nm missed the measured one by 4 percentage points in the median, but by 19 to 28 in copper, TiN and AuAl₂, and in an earlier test by 38 in VN."}, "notes": ["The spectrum is that of independent particles, without local fields or spin–orbit coupling. The free electrons' damping isn't calculated, but taken as 0.1 eV. The transitions between bands are smeared by 0.1 eV, and their lifetimes, which would smooth peaks and dips, are left out.", "A reflectance is a flat surface's at normal incidence, and the colour is that of its mirror reflection in daylight. They and ε are means over polarisations. The film is free-standing and has that mean ε, and the sunlight is AM1.5G. The sphere is far smaller than the wavelength, and a value for a range is a mean over photon energy.", "These are the figures of the magnetic order that is given, and can change much with that order. The plasma energy and colour can be far off if the moments are false.", "The lowest plasmon is taken as the first energy at which ε₁ rises through zero with an ε₂ under 2, or under 5 if that zero is sharp. The strongest peak of energy loss can lie far higher. Over 8 eV ε₁ often grazes zero, so the plasmon can be many eV wide, and another zero could have counted. Its energy hasn't been tested against measurement.", "The remaining notes are on the crystal's structure and ground state.", "r²SCAN can give a metal moments that are too large, or that the real one lacks, and can choose the wrong order."], "structure": {"cell": {"a": 3.228, "c": 10.332}, "sites": [["Sc", "1a", 0, 0, 0], ["Sc", "2g", 0, 0, 0.2959], ["Co", "2h", 0.5, 0.5, 0.1569], ["In", "1d", 0.5, 0.5, 0.5]], "relaxed_in": "r²SCAN", "starting_structure": "a calculated one from the Open Quantum Materials Database"}, "values": {"unscreened_plasma_energy_of_free_electrons_eV": 3.89, "least_unscreened_plasma_energy_over_polarisations_eV": 2.9, "polarisation_of_plasmon_and_onset": "across c", "lowest_plasmon_eV": 13.2, "interband_onset_eV": null, "reflectance_percent": {"450 nm": 48, "550 nm": 48, "633 nm": 46, "650 nm": 45}, "permittivity_at_633_nm": {"ε1": 9.0, "ε2": 17}, "interband_ε2": {"0.5 eV": 33, "0.75 eV": 26, "1 eV": 20, "1.25 eV": 13, "1.5 eV": 14, "2 eV": 17, "3 eV": 17, "5 eV": 8.9}, "colour_CIELAB": {"L*": 74, "a*": -2, "b*": -1, "C*": 2}, "sunlight_absorbed_by_an_opaque_piece_percent": 50, "daylight_through_a_10_nm_film_percent": 24, "width_of_hyperbolic_range_eV": 0.0, "absorption_of_a_small_sphere_in_water_um2_per_um3": {"400 to 700 nm": 12, "700 to 1350 nm": 7.3}, "mean_interband_ε2_from_800_to_2500_nm": 20}, "ground_state": {"method": "r²SCAN", "program": "dft", "energy_above_hull_meV_per_atom": 0, "magnetic_order": "ferromagnetic"}, "notes_on_the_results": {"notes": ["The free electrons' plasma energy is 3.89 eV (4.3 across c and 2.9 along c). The plasmon is given for light polarised across c, where the crystal conducts best. That polarisation's ε₁ first rises through zero at 1.32 eV, but with an ε₂ of 12 that is too damped to count as a plasmon. The lowest zero that is sharp, or has little loss, is the plasmon at 13.20 eV.", "Up to 8 eV, the mean ε₂ of the transitions between bands has local peaks of 36 at 0.4 eV and 19 at 2.4 eV. For light polarised across c, the ε₂ of the transitions between bands is already over 1 at 0.3 eV, the lowest energy that is looked at, so no onset is given. A clear window, in which it stays under 1 just above the plasmon, is looked for only where the plasmon lies under 5 eV.", "At 633 nm, depending on the polarisation, it reflects 43% across c and 50% along c, a contrast of 7 points.", "Between 0.5 and 5 eV, a small sphere of it in water absorbs with its most prominent peak at 1.34 eV, where its cross-section for each volume is 8.7 μm² per μm³ and ε is 0.47 + 12i for the polarisation that absorbs most. By 5 eV that cross-section has risen further, to 56. The sphere's plasmon needs ε₁ near −3.5 and a small ε₂.", "From 0.51 eV to 1.31 eV, ε₁ is negative for one polarisation and positive for another, and that is the widest of several such stretches. But to count as hyperbolic it has to be larger in size than ε₂ in both, and no such range is 0.05 eV wide. Within that stretch it comes nearest at 0.82 eV, where ε is −16 + 29i across c and 11 + 28i along c."]}, "run_times": {"this_property": ["r²SCAN single point with independent-particle optics (6 atoms, 968 k-points, 484-point k-mesh for the optics, 101 bands, k·p interpolation between the k-points, spin-polarised): 85 s on 4 vCPUs (AMD EPYC)."]}}